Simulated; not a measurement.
{"what": "The least recoil energy that knocks O off a surface, as in sputtering and in the ion step of plasma atomic layer etching", "surface": "aminated monoclinic HfO₂(001), with 3.8 bridging NH₂ and 3.8 bridging OH per nm²", "kick": "It's given to the O atom, along the outward normal.", "series": "Other records change the material, its ending, the modifier, its coverage, the kicked atoms or the angle.", "method": "Born–Oppenheimer molecular dynamics in plane-wave PAW DFT, with r²SCAN in VASP, a cutoff of 400 eV and no dipole correction. It has Γ alone, Gaussian smearing of 0.08 eV, whose free energy it follows, and the PAW files H, Hf_pv, N and O.", "search": "The kicked atoms are given one common velocity, and the rest start still, at 0 K. Velocity Verlet moves them on VASP's forces, with no thermostat and a time step that keeps each move under about 0.1 Å. As bonds stretch, the electrons are solved again from spin-polarised starts, and a lower state is taken. A trial near the threshold then goes back to about where that state became the lower. The energy that it still gains is added to the outward motion of the kicked atoms and their ligands. A trial ends once the leading atom has turned back, or has come clear, with whatever it carries, by 2.5 Å more than the covalent radii's sum and at least 4 Å, or by 0.8 Å less once it's over the whole slab and pulled by under 0.2 eV/Å. One that does neither in 1.6 ps or 700 steps, or that nears the slab's next image, counts as not leaving. One that is clear counts as leaving if it has energy to spare. That is its kinetic energy along the normal, less the binding that remains and the numerical drift of the total energy, of which a hot molecule, or one with atoms that weren't kicked, is charged only its rise's share. The binding comes from the slab and the fragment calculated apart, each neutral and as it stands. Kicks are tried until one that takes it off and one that doesn't lie within 6%. That assumes that a stronger kick never does less, which can fail where the atom runs into others or can take them with it. Where that seemed likely, a weaker kick was tried too.", "limits": "This is one site and one direction, and counts only the first flight. What leaves is taken to be neutral, and the electrons stay in their lowest state that was found. Their total spin is free to change, which a real flight may be too quick for, and would then cost more. There are no vibrations, which would spread the threshold, and no spin–orbit coupling, which would lower it for a heavy open-shell atom. It isn't the ion energy at which sputtering begins, since an ion passes on only part of its energy, and that has to be turned outwards.", "check_against_measurements": "Three thresholds in r²SCAN were checked against electron-beam damage. A threshold's largest part is the energy to free an atom, which was checked by 24 elements' cohesive energies, without zero-point or spin–orbit terms. In r²SCAN those are a mean of 0.36 eV (6%) off, and the differences between elements 0.51 eV (25%), of which 94% have the right sign. The three thresholds meet the marks that were set beforehand, and those differences miss theirs, of 20%. Neither check has a surface of this sort, so it's unchecked.", "slab": "Hf₃₂H₂₄N₈O₆₄, over 106 Å². The slab was cut from the bulk crystal, with 4 trilayers, of which the lowest is held. NH₃ was split on it, at places that were sought with the learned potential PET-MAD and ranked in r²SCAN+rVV10. Its back has the same ending, which is held too. A search found a rearranged form of the unmodified surface that r²SCAN+rVV10 puts 0.52 eV a cell lower, which wasn't used. Its lattice is r²SCAN+rVV10's, from our DFT code. Its free atoms were relaxed in r²SCAN in VASP, to a largest force of 0.04 eV/Å.", "threshold_in_r²SCAN": {"eV": 12.1, "between_eV": [11.77, 12.42], "found": "where the spare energy vanishes, by interpolation", "the_O_leaves_just_above_it_as": "O", "ratio_to_the_frozen_removal_energy": 1.22}, "the_kicked_atoms": {"about": "In r²SCAN, before the kick. Bonds are judged by distance, up to 1.25 times the covalent radii's sum, but none is counted between a compound's cations, and only one for an H on a non-metal. Bader's charges scatter by about 0.1 e between like atoms.", "kicked_mass_Da": 16.0, "depth_of_the_O_under_the_highest_atom_Å": 2.63, "bonds_to_the_rest_Å": {"O–Hf": [2.05, 2.06, 2.21]}, "Bader_charges_e": {"the_kicked_O": -1.31, "mean_of_the_atoms_that_hold_it": {"Hf": 2.6}}, "the_slab's_gap_on_these_k_points_eV": 4.31}, "frozen_removal_energy": {"about": "The energy to take the kicked atoms far away with every atom frozen, theirs and the slab's, as single points on the r²SCAN structure. The slab and the free atoms are each neutral, and each the lowest that a few starting spins led to. The other methods start from r²SCAN's electronic states, and only rVV10 has long-range dispersion. Nothing relaxes, so it's more than a desorption energy.", "eV": {"r²SCAN": 9.88, "r²SCAN+rVV10": 9.99, "PBEsol": 10.1, "RPBE": 9.06, "HSE06": 9.49}, "the_methods": "agree that it costs energy", "spread_eV": 1.05, "spread_%_of_r²SCAN's": 10.6, "moments_in_r²SCAN_μB": {"free O": 2, "the slab that is left": 0.0}}, "trials_in_r²SCAN": [{"kick_eV": 11.77, "outcome": "O comes clear, but would fall back", "after_fs": 115, "steps_calculated": 91, "highest_rise_Å": 5.42, "kinetic_energy_along_the_normal_eV": 0.29, "binding_that_remains_eV": 0.69, "spare_eV": -0.52, "gained_by_changes_of_spin_state_eV": 0.06, "drift_of_the_total_energy_%_of_the_kick": 1.0}, {"kick_eV": 12.42, "outcome": "O leaves", "after_fs": 77, "steps_calculated": 71, "highest_rise_Å": 5.11, "kinetic_energy_along_the_normal_eV": 1.33, "binding_that_remains_eV": 0.59, "spare_eV": 0.58, "gained_by_changes_of_spin_state_eV": 0.01, "drift_of_the_total_energy_%_of_the_kick": 1.3}, {"kick_eV": 14.13, "outcome": "O leaves", "after_fs": 59, "steps_calculated": 58, "highest_rise_Å": 5.08, "kinetic_energy_along_the_normal_eV": 3.27, "binding_that_remains_eV": 0.55, "spare_eV": 2.53, "gained_by_changes_of_spin_state_eV": 0.02, "drift_of_the_total_energy_%_of_the_kick": 1.4}], "the_slowest_flight_that_left": {"about": "In r²SCAN, after the kick of 12.42 eV. The rise, the kinetic energy and the pull are along the normal, for the centre of mass of the kicked atoms with any ligands that hung on them, less any that have broken away. Their moment is that within the PAW spheres, which hold only part of it.", "columns": ["fs", "rise_Å", "kinetic_energy_eV", "the_cell's_potential_energy_eV", "pull_back_eV_per_Å", "moment_μB"], "rows": [[4.45, 0.54, 11.63, 0.81, 2.45, 0.0], [9.15, 1.08, 9.94, 2.41, 3.86, 0.0], [13.42, 1.52, 8.02, 4.12, 4.61, 0.0], [19.33, 2.05, 5.58, 6.23, 4.16, 0.33], [26.44, 2.58, 4.02, 7.69, 1.81, 0.86], [33.15, 3.03, 3.26, 8.42, 1.63, 0.88], [42.02, 3.55, 2.47, 9.26, 1.39, 0.95], [51.02, 4.01, 1.92, 9.67, 1.01, 1.06], [63.02, 4.55, 1.52, 10.11, 0.42, 1.17], [75.02, 5.05, 1.34, 10.34, 0.29, 1.24]], "hardest_pull_eV_per_Å": 4.7, "at_a_rise_of_Å": 1.61, "as_O_comes_clear": {"angle_from_the_normal_deg": 15, "kinetic_energy_of_its_sideways_motion_eV": 0.1, "kinetic_energy_of_the_slab_eV": 0.82, "largest_move_of_an_atom_of_the_slab_Å": 0.31}}, "least_energy_of_a_particle_that_could_give_the_kick": {"about": "By the kinematics of one elastic head-on collision, from the r²SCAN threshold. They hold only for one direct hit from behind the atom, as by an electron that has crossed a thin foil, and aren't thresholds for a plasma's ions.", "an_ion_eV": {"He": 18.9, "Ne": 12.2, "Ar": 14.8, "Kr": 22.4, "Xe": 31.2}, "an_electron_keV": 81.6}, "tests_of_the_method": {"The frozen removal energy in r²SCAN on a shifted 2×2 mesh": {"eV": 9.92, "difference_eV": 0.04, "difference_%": 0.4}, "The frozen removal energy in r²SCAN with harder or semicore PAW files at 600 eV": {"eV": 9.8, "difference_eV": -0.08, "difference_%": -0.9}}, "structure": {"about": "In Å, with atoms counted from 0.", "cell": [[10.179, 0.0, 0.0], [0.0, 10.368, 0.0], [0.0, 0.0, 26.4]], "symbols": ["H", "H", "H", "H", "H", "H", "H", "H", "N", "N", "N", "N", "O", "O", "O", "O", "H", "H", "H", "H", "O", "O", "O", "O", "Hf", "Hf", "Hf", "Hf", "Hf", "Hf", "Hf", "Hf", "O", "O", "O", "O", "O", "O", "O", "O", "O", "O", "O", "O", "O", "O", "O", "O", "Hf", "Hf", "Hf", "Hf", "Hf", "Hf", "Hf", "Hf", "O", "O", "O", "O", "O", "O", "O", "O", "O", "O", "O", "O", "O", "O", "O", "O", "Hf", "Hf", "Hf", "Hf", "Hf", "Hf", "Hf", "Hf", "O", "O", "O", "O", "O", "O", "O", "O", "O", "O", "O", "O", "O", "O", "O", "O", "Hf", "Hf", "Hf", "Hf", "Hf", "Hf", "Hf", "Hf", "O", "O", "O", "O", "H", "H", "H", "H", "O", "O", "O", "O", "N", "N", "N", "N", "H", "H", "H", "H", "H", "H", "H", "H"], "positions": [[9.374, 1.047, 2.0], [4.287, 6.232, 2.0], [9.374, 6.232, 2.001], [4.284, 1.05, 2.001], [3.101, 7.232, 2.486], [8.188, 2.046, 2.488], [8.187, 7.23, 2.488], [3.098, 2.048, 2.49], [3.769, 6.544, 2.813], [8.857, 1.359, 2.814], [8.856, 6.543, 2.814], [3.767, 1.36, 2.815], [9.518, 9.146, 3.258], [4.428, 9.146, 3.258], [4.429, 3.962, 3.258], [9.518, 3.962, 3.258], [0.519, 5.203, 3.366], [5.608, 0.019, 3.366], [0.518, 0.019, 3.366], [5.607, 5.203, 3.37], [1.146, 5.924, 3.638], [1.145, 0.739, 3.639], [6.234, 0.739, 3.64], [6.234, 5.924, 3.642], [2.993, 4.974, 4.156], [8.082, 4.974, 4.157], [8.082, 10.158, 4.157], [2.992, 10.158, 4.157], [10.161, 2.412, 4.382], [5.071, 7.597, 4.382], [5.071, 2.412, 4.382], [10.16, 7.596, 4.382], [1.775, 3.385, 4.637], [1.775, 8.568, 4.637], [6.864, 8.569, 4.637], [6.864, 3.384, 4.637], [3.574, 6.424, 5.47], [8.664, 1.239, 5.47], [8.663, 6.423, 5.471], [3.574, 1.24, 5.471], [4.029, 9.087, 5.778], [4.03, 3.903, 5.778], [9.119, 9.086, 5.778], [9.119, 3.902, 5.778], [5.872, 1.689, 6.323], [0.783, 1.689, 6.323], [0.782, 6.873, 6.323], [5.871, 6.874, 6.324], [7.55, 2.776, 6.654], [2.46, 7.96, 6.653], [2.46, 2.776, 6.653], [7.55, 7.96, 6.654], [4.7, 5.41, 7.111], [9.79, 0.226, 7.111], [4.7, 0.226, 7.111], [9.79, 5.409, 7.111], [6.406, 4.295, 7.373], [1.316, 4.295, 7.373], [6.406, 9.479, 7.373], [1.316, 9.479, 7.373], [3.133, 6.518, 8.038], [8.222, 1.334, 8.038], [8.222, 6.518, 8.038], [3.133, 1.334, 8.038], [8.711, 9.026, 8.338], [3.621, 3.842, 8.338], [8.711, 3.842, 8.338], [3.621, 9.026, 8.338], [0.345, 0.876, 9.008], [5.434, 0.875, 9.008], [0.345, 6.059, 9.008], [5.434, 6.059, 9.008], [2.055, 4.948, 9.264], [2.055, 10.132, 9.264], [7.144, 10.132, 9.264], [7.144, 4.948, 9.264], [4.292, 2.403, 9.72], [9.382, 7.587, 9.72], [9.382, 2.403, 9.72], [4.292, 7.587, 9.72], [5.982, 3.47, 10.034], [0.892, 3.471, 10.034], [5.982, 8.655, 10.034], [0.892, 8.655, 10.034], [2.721, 6.457, 10.6], [2.721, 1.273, 10.6], [7.81, 6.457, 10.6], [7.81, 1.273, 10.6], [8.275, 9.121, 10.903], [3.185, 3.936, 10.903], [3.185, 9.121, 10.903], [8.275, 3.936, 10.903], [4.97, 6.996, 11.744], [4.97, 1.812, 11.745], [10.059, 1.812, 11.744], [10.059, 6.996, 11.744], [6.767, 2.763, 11.979], [6.766, 7.947, 11.979], [1.677, 2.763, 11.979], [1.677, 7.947, 11.979], [8.841, 0.216, 12.217], [3.752, 0.216, 12.217], [3.752, 5.4, 12.217], [8.841, 5.4, 12.217], [5.612, 4.451, 12.68], [5.612, 9.635, 12.68], [0.523, 9.635, 12.68], [0.523, 4.451, 12.68], [6.236, 5.171, 12.98], [1.146, 10.355, 12.979], [1.147, 5.171, 12.979], [6.236, 10.355, 12.979], [2.319, 6.416, 13.121], [7.409, 1.232, 13.121], [7.409, 6.416, 13.121], [2.319, 1.232, 13.121], [8.07, 9.016, 13.551], [2.981, 3.831, 13.551], [2.981, 9.015, 13.55], [8.071, 3.832, 13.551], [8.736, 8.319, 13.876], [3.648, 3.134, 13.876], [3.647, 8.318, 13.875], [8.737, 3.134, 13.876], [2.461, 4.137, 14.371], [7.55, 9.321, 14.37], [7.55, 4.137, 14.371], [2.461, 9.32, 14.37]], "held_atoms": [0, 1, 2, 3, 4, 5, 6, 7, 8, 9, 10, 11, 12, 13, 14, 15, 16, 17, 18, 19, 20, 21, 22, 23, 24, 25, 26, 27, 28, 29, 30, 31, 32, 33, 34, 35, 36, 37, 38, 39], "kicked_atoms": [92], "direction_of_the_kick": [0, 0, 1], "moves_of_over_0.2_Å_by_the_end_of_the_trial_at_12.42_eV": {"O 92": [-0.23, -0.44, 5.11], "Hf 102": [0.01, 0.05, 0.22], "H 120": [-0.05, 0.15, 0.26], "H 125": [-0.08, 0.21, 0.02], "H 126": [-0.17, 0.07, -0.13]}}, "run_times": ["r²SCAN relaxation in VASP (128 atoms): 601 s on 32 vCPUs (AMD EPYC).", "single point in VASP (r²SCAN), 9 runs (127 to 128 atoms): 87 to 1,035 s each on 32 vCPUs (AMD EPYC, Intel Xeon).", "single points of a free atom or molecule in VASP, in several spin states (r²SCAN), 2 runs (1 atoms): 37 to 46 s each on 16 vCPUs (AMD EPYC).", "a leg of a r²SCAN trajectory in VASP, 11 runs (128 atoms): 1,061 to 6,012 s each on 32 vCPUs (AMD EPYC, Intel Xeon).", "single points in VASP (r²SCAN, r²SCAN+rVV10, PBEsol, RPBE), 2 runs (127 to 128 atoms): 167 to 183 s each on 32 vCPUs (AMD EPYC, Intel Xeon).", "single points of a free atom or molecule in VASP, in several spin states (r²SCAN, r²SCAN+rVV10, PBEsol, RPBE) (1 atoms): 45 s on 16 vCPUs (AMD EPYC).", "r²SCAN single point in VASP, with Bader's charges by critic2 (128 atoms): 119 s on 32 vCPUs (AMD EPYC).", "single points in VASP (r²SCAN, HSE06), 2 runs (127 to 128 atoms): 742 to 846 s each on 32 vCPUs (AMD EPYC).", "single points of a free atom or molecule in VASP, in several spin states (r²SCAN, HSE06) (1 atoms): 55 s on 16 vCPUs (AMD EPYC)."]}